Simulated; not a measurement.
{"formula": "BaCu5AgP2", "space_group": "P4/mmm", "property": "surface energy and work function", "of": {"face": "(1 0 1)", "terminations": ["P, with Cu at 0.41 Å beneath it as cut", "Cu, with Ag at 0.68 Å beneath it as cut"]}, "method": {"name": "r²SCAN on a slab", "program": "dft", "known_error": "In our r²SCAN tests, work functions were 0.2 eV too low on average and up to 0.7 (37 faces of 16 crystals), and five elements' mean surface energies within 21% of measurement; compounds' are untested."}, "notes": ["The surface stress is rough: in our test on one face of a metal, it went from 0.8 to 1.9 N/m with the mesh and the thickness.", "The cut breaks 14.9 Cu–Cu (2.62 to 2.92 Å), 9.9 Ba–P (3.46 Å), 9.9 Cu–Ag (2.62 to 2.92 Å) and 5.0 Cu–P (2.28 Å) bonds per nm², for the two new faces together.", "The slab's two sides differ, so its energy and stress are their means, and any pair of numbers is in the order of the terminations.", "The slab is bare and stoichiometric. A learned potential (PET-OMat) chose its cut and starting positions, from which r²SCAN relaxed it, with its middle held. A reconstruction may have been missed, and no other thickness was tried."], "caution": "Some of these results are doubtful; see the notes after them.", "values": {"mean_surface_energy_J_per_m2": 0.91, "work_function_eV": [3.89, 4.26], "mean_tensile_surface_stress_averaged_over_directions_N_per_m": 0.9, "outer_atoms_move_out_from_slab_middle_A": [{"P": -0.1}, {"Cu": -0.38}]}, "structure": {"cell": {"a": 4.126, "c": 8.867}, "sites": [["Ba", "1a", 0, 0, 0], ["Cu", "1d", 0.5, 0.5, 0.5], ["Cu", "4i", 0, 0.5, 0.3185], ["Ag", "1b", 0, 0, 0.5], ["P", "2h", 0.5, 0.5, 0.2098]], "relaxed_in": "r²SCAN", "starting_structure": "a calculated one from the Materials Project", "slab": {"atoms": 27, "thickness_A": 11.2, "surface_cell": {"a": 4.13, "b": 9.78, "gamma": 90.0}}}, "ground_state": {"method": "r²SCAN", "program": "dft", "energy_above_hull_meV_per_atom": 17, "magnetic_order": "none"}, "notes_on_the_results": {"notes": ["Those differ slightly, which adds to the error of any difference between the runs, and can by itself fail a check.", "Relaxing forms new Cu–Cu bonds of 2.42 Å in place of severed ones."]}, "run_times": {"this_property": ["The learned potential PET-OMat, first guess at the structure, which DFT may not use (9 atoms): 10 s on 4 vCPUs (AMD EPYC).", "The learned potential PET-OMat, screening and relaxations of candidate slabs, 3 runs (at most 112 atoms): from 34 s (1 face) to 4.3 min (13 faces) on 16 vCPUs, summing to 6.6 min.", "r²SCAN relaxation in a fixed cell, 3 runs (cell with vacuum): from 42 s (36 atoms, 49 k-points, 4 steps) to 1.8 min (27 atoms, 36 k-points, 5 steps) on 16 vCPUs (Intel Xeon), summing to 4.0 min.", "r²SCAN single point (36 atoms, 100 k-points, cell with vacuum): 2.7 min on 16 vCPUs (Intel Xeon).", "r²SCAN single point, 5 runs: from 30 s (9 atoms, 1,568 k-points) to 1.9 min (27 atoms, 98 k-points, cell with vacuum) on 16 vCPUs (Intel Xeon), summing to 5.4 min.", "Together these used 5.0 vCPU-hours.", "These runs were for 3 cuts of its faces together."]}}